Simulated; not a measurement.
{"defect": "a vacancy of In", "place": "6.7 Å into the InAs from interface 2, the lower cation-terminated (001) face of InAs under HfO₂", "stack": "HfO₂ on In-terminated InAs(001)", "series": ["the In vacancy in a stack of HfO₂ on In-terminated InAs(001), by its depth at interface 2, the lower cation-terminated (001) face of InAs under HfO₂"], "model": "The clean cell has 227 atoms and is 12.2 × 12.2 Å in the plane. It repeats 16 Å of InAs and 12 Å of amorphous HfO₂, with no vacuum. The cell is a periodic stack of 16 Å of InAs(001), at its own r²SCAN lattice in the plane, and 12 Å of amorphous HfO₂, of about 9.9 g/cm³. The channel's two faces have 35 In–O and 2 In–H bonds. The film has just enough oxygen to close every shell. The learned potentials NEP89 and PET-MAD melted the film and cooled it over about 160 ps, with restraints that kept the faces' chosen bonds, the layers and a small dipole, and kept it from crystallising. It was chosen from several such quenches for a clean gap and a weak field in the channel, in r²SCAN. r²SCAN made and undid 24 defects in it, to let it settle, and relaxed its atoms and its period. A real interface has many local structures, and this is only one model.", "method": "Plane-wave PAW DFT in our DFT code, with waves that fade out about a cutoff of 510 eV and end at 561, the one k-point (¼, ¼, ¼) and 0.01 eV of Gaussian smearing. The meta-GGA r²SCAN and the screened hybrid HSE06 each relaxed all the atoms, at a fixed lattice. The learned potential PET-MAD, which knows no charge, relaxed 70 starts near this site and proposed 32 forms. Rough neutral single points, and then the relaxed states' orbitals, suggested which charges could be stable with the Fermi level between about -0.2 and 1.1 eV on HSE06's scale below. No charge past ±4 was tried, nor past ±2 in a cell that differs from the clean one only by an O atom or an added H. r²SCAN relaxed the likeliest forms, and some that were built by rule, with the charge +4, +3, +2, +1, 0, −1, −2 or −3. In each charge that it held, it also relaxed any new form among the lowest two that another learned potential found from those forms and 32 or more distortions. That search had two rounds, whose starts and forms are counted together, repeats included. The second had more and other distortions, and handed up to twice as many forms to r²SCAN. HSE06 relaxed the lowest of them and further starts, with the charge +3, +2, +1, 0, −1, −2 or −3. Each charge's lowest state was then solved again, in every functional, with a free spin and a search for lower electronic states. A charge counts only if it stays at the defect. Its periodic images are removed by this study's own solution of Komsa and Pasquarello's model, with a Gaussian charge and a fitted dipole between layers of calculated permittivity, lined up at the far atoms. As a check, HSE06 relaxed each state again in a cell of twice the area, without that search. A layer's band edges are calculated apart, in the same functional on a k-mesh, and lined up by the potential at its inner atoms. They are the bulk material's, and lack a thin layer's confinement, though a monolayer's are those of the lone sheet. A crystal's have r²SCAN's shift from spin–orbit coupling, which nothing else has, and a glass's lie in the tails of its bands. No energy has vibrations or temperature.", "known_errors": "Against 10 measured levels of dangling bonds at Si and SiC under SiO₂, HSE06 was 0.58 eV off on average (28% of the gap). That failed our check, as it did no better between like cases than predicting no change. On Si its +1/0 levels were on average 0.31 eV too low (28%), and its 0/−1 levels 0.13 eV too high (12%). On SiC those of a C adatom over a second-layer C, which may not be the measured centre, were 2.01 eV too high (62%). Against 46 measured levels of main-group defects in bulk crystals, placed in the middle of such stacks' channels, HSE06 gave a value for 43, and was 0.13 eV off on average (7% of the gap). That missed our marks, but beat predicting no change between like cases. Against 24 measured levels of transition metals placed likewise, HSE06 was 0.18 eV off on average (13% of the gap). That passed our check. Against 9 measured levels in insulators, which are less surely assigned, HSE06 gave a value for 7, and was 0.54 eV off on average (8% of the insulator's calculated gap), mostly too low. That missed our marks, but beat predicting no change between like cases. Against 36 measured valence offsets at insulators, HSE06 was 0.73 eV off on average (36% of their size), mostly too low. That missed our marks, but beat predicting no change between like cases. HSE06's isotropic hyperfine couplings were a median of 22% from 9 measured ones. That missed our marks, but beat predicting no change between like cases. A 4×4 k-mesh moved r²SCAN's formation energies of seven defects by up to 0.03 eV (about 1%) in a stack on Si that is 12 Å wide, and a Si vacancy's by 0.18 eV (about 5%) in one of 11 Å. The search for forms had one round unless the method says two, and it can miss a lower one, above all in a glass. After one round, a harder search put some charge over 0.1 eV lower in r²SCAN in 18 of 70 random defects, by 0.55 eV on average (19% of those formation energies) and up to 1.3. After two, a third round did so in 8 of 50 others, by 0.47 eV on average (23% of those formation energies) and up to 1.0. A state with fewer than two unpaired electrons had our DFT code's light search for lower electronic states, and its standard one lowered none of 180 such states. In 139 defects, VASP's r²SCAN levels on the same structures differed by 0.02 eV on average (0.8% of the first layer's HSE06 gap).", "notes": ["In HSE06's charge +3, +2, +1 and 0 a neighbouring As has moved into the vacant site and left its own, which makes another defect. So a level between such a charge and another joins two different defects.", "HSE06's charge −1 has opposed spins, and is a broken-symmetry state.", "At a level outside the gap of InAs, one of the two charges would in time give its carrier to those bands. It stays at the defect here, since this thin cell's gap is wider or its own atoms hold it."], "conventions": "Edges, levels and orbitals count from each functional's own valence edge of InAs, where that layer comes nearest to the defect. A formation energy has the Fermi level there, and exchanges atoms with tetragonal In. A solid element has its r²SCAN structure, a dense k-mesh, and no spin unless it's Cr, Mn, Fe, Co or Ni. A hybrid's energy for a metal is a doubtful zero, as the program often warned there of an unstable state, and its search lowered Co and Ni by 0.1 to 0.3 eV an atom. Atoms keep their numbers in the clean stack. The near atoms' places count from the defect's centre, with z across the layers. Each is at its periodic image nearest that, so a bond may cross the cell's edge. An IAO charge is an atom's charge in our DFT code's intrinsic atomic orbitals. A distortion includes any shift of whole layers against each other, which so small a cell can exaggerate.", "the_site_in_the_clean_stack_in_HSE06": {"atoms": [{"atom": "In36", "bonds_angstrom": ["As 2.628", "As 2.636", "As 2.638", "As 2.651"], "bond_angles_degrees": [106.7, 107.8, 108.6, 110.3, 111.6, 111.8], "iao_charge": 0.26}], "distances_between_its_neighbours_angstrom": [4.22, 4.27, 4.28, 4.34, 4.36, 4.37]}, "band_edges_eV": {"HSE06": {"InAs": {"valence": 0.0, "conduction": 0.25}, "amorphous HfO₂": {"valence": -2.08, "conduction": 3.48}}, "HISS": {"InAs": {"valence": 0.0, "conduction": 0.55}, "amorphous HfO₂": {"valence": -2.55, "conduction": 3.81}}, "TASK": {"InAs": {"valence": 0.0, "conduction": 0.57}, "amorphous HfO₂": {"valence": -1.63, "conduction": 3.68}}, "r²SCAN": {"InAs": {"valence": 0.0, "conduction": -0.02}, "amorphous HfO₂": {"valence": -1.58, "conduction": 2.87}}}, "lowest held charges as the Fermi level rises through the gap of InAs": {"HSE06": ["+3", "+1"], "HISS": ["+3", "+1"], "TASK": ["+1", "−2", "−3"], "r²SCAN": ["+1"]}, "charge_transition_levels": [{"charges": "+3/+2", "eV": {"HSE06": 0.57, "HISS": 0.72, "TASK": 0.28, "r²SCAN": 0.29}, "against InAs": {"over the conduction edge": ["HSE06", "HISS", "r²SCAN"], "in the gap": ["TASK"]}, "in_HSE06": {"both_charges_can_be_the_lowest": false, "mass_weighted_distortion_angstrom_root_u": 9.1, "from the edges of InAs, eV": {"over_valence": 0.57, "under_conduction": -0.32}, "from the edges of amorphous HfO₂, eV": {"over_valence": 2.64, "under_conduction": 2.91}, "at the fixed atoms of charge +2": {"vertical_level_eV": -0.09, "relaxation_energy_eV": 0.66}, "eV in a cell of twice the area": 0.49}}, {"charges": "+3/+1", "eV": {"HSE06": 0.12, "HISS": 0.34, "TASK": -0.17, "r²SCAN": -0.13}, "against InAs": {"in the gap": ["HSE06", "HISS"], "under the valence edge": ["TASK", "r²SCAN"]}, "in_HSE06": {"both_charges_can_be_the_lowest": true, "mass_weighted_distortion_angstrom_root_u": 35.1, "note": "The two charges differ in their bonds, so the distortion and any relaxation energy include that rebonding, which may have a barrier.", "from the edges of InAs, eV": {"over_valence": 0.12, "under_conduction": 0.12}, "from the edges of amorphous HfO₂, eV": {"over_valence": 2.2, "under_conduction": 3.35}, "eV in a cell of twice the area": 0.18}}, {"charges": "+2/+1", "eV": {"HSE06": -0.32, "HISS": -0.04, "TASK": -0.62, "r²SCAN": -0.54}, "against InAs": {"under the valence edge": ["HSE06", "HISS", "TASK", "r²SCAN"]}, "in_HSE06": {"both_charges_can_be_the_lowest": false, "mass_weighted_distortion_angstrom_root_u": 34.0, "note": "The two charges differ in their bonds, so the distortion and any relaxation energy include that rebonding, which may have a barrier.", "from the edges of InAs, eV": {"over_valence": -0.32, "under_conduction": 0.56}, "from the edges of amorphous HfO₂, eV": {"over_valence": 1.76, "under_conduction": 3.79}, "at the fixed atoms of charge +2": {"vertical_level_eV": 0.83, "relaxation_energy_eV": 1.14}, "eV in a cell of twice the area": -0.13}}, {"charges": "+1/0", "eV": {"HSE06": 0.82, "HISS": 1.04, "TASK": 0.74, "r²SCAN": 0.55}, "against InAs": {"over the conduction edge": ["HSE06", "HISS", "TASK", "r²SCAN"]}, "in_HSE06": {"both_charges_can_be_the_lowest": false, "from the edges of InAs, eV": {"over_valence": 0.82, "under_conduction": -0.58}, "from the edges of amorphous HfO₂, eV": {"over_valence": 2.9, "under_conduction": 2.65}, "at the fixed atoms of charge 0": {"vertical_level_eV": 0.44, "relaxation_energy_eV": 0.38}, "eV in a cell of twice the area": 0.78}}, {"charges": "+1/−3", "eV": {"HSE06": 0.59, "HISS": 0.72, "TASK": 0.47, "r²SCAN": 0.36}, "against InAs": {"over the conduction edge": ["HSE06", "HISS", "r²SCAN"], "in the gap": ["TASK"]}, "in_HSE06": {"both_charges_can_be_the_lowest": true, "mass_weighted_distortion_angstrom_root_u": 25.7, "note": "The two charges differ in their bonds, so the distortion and any relaxation energy include that rebonding, which may have a barrier.", "from the edges of InAs, eV": {"over_valence": 0.59, "under_conduction": -0.34}, "from the edges of amorphous HfO₂, eV": {"over_valence": 2.67, "under_conduction": 2.89}, "eV in a cell of twice the area": 0.54}}, {"charges": "0/−1", "eV": {"HSE06": 0.73, "HISS": 0.61, "TASK": 0.5, "r²SCAN": 0.43}, "against InAs": {"over the conduction edge": ["HSE06", "HISS", "r²SCAN"], "in the gap": ["TASK"]}, "in_HSE06": {"both_charges_can_be_the_lowest": false, "mass_weighted_distortion_angstrom_root_u": 22.6, "note": "The two charges differ in their bonds, so the distortion and any relaxation energy include that rebonding, which may have a barrier.", "from the edges of InAs, eV": {"over_valence": 0.73, "under_conduction": -0.49}, "from the edges of amorphous HfO₂, eV": {"over_valence": 2.81, "under_conduction": 2.74}, "eV in a cell of twice the area": 0.76}}, {"charges": "−1/−2", "eV": {"HSE06": 0.21, "HISS": 0.41, "TASK": 0.12, "r²SCAN": 0.07}, "against InAs": {"in the gap": ["HSE06", "HISS", "TASK"], "over the conduction edge": ["r²SCAN"]}, "in_HSE06": {"both_charges_can_be_the_lowest": false, "mass_weighted_distortion_angstrom_root_u": 5.5, "from the edges of InAs, eV": {"over_valence": 0.21, "under_conduction": 0.03}, "from the edges of amorphous HfO₂, eV": {"over_valence": 2.29, "under_conduction": 3.26}, "at the fixed atoms of charge −1": {"vertical_level_eV": 0.59, "relaxation_energy_eV": 0.37}, "at the fixed atoms of charge −2": {"vertical_level_eV": 0.02, "relaxation_energy_eV": 0.19}, "eV in a cell of twice the area": 0.17}}, {"charges": "−2/−3", "eV": {"HSE06": 0.58, "HISS": 0.8, "TASK": 0.52, "r²SCAN": 0.41}, "against InAs": {"over the conduction edge": ["HSE06", "HISS", "r²SCAN"], "in the gap": ["TASK"]}, "in_HSE06": {"both_charges_can_be_the_lowest": false, "mass_weighted_distortion_angstrom_root_u": 5.5, "from the edges of InAs, eV": {"over_valence": 0.58, "under_conduction": -0.34}, "from the edges of amorphous HfO₂, eV": {"over_valence": 2.66, "under_conduction": 2.89}, "at the fixed atoms of charge −2": {"vertical_level_eV": 1.03, "relaxation_energy_eV": 0.45}, "at the fixed atoms of charge −3": {"vertical_level_eV": 0.35, "relaxation_energy_eV": 0.23}, "eV in a cell of twice the area": 0.47}}], "U = E(q+1) + E(q−1) − 2E(q), in eV, by q": {"+2": {"HSE06": -0.88, "HISS": -0.76, "TASK": -0.9, "r²SCAN": -0.84}, "+1": {"HSE06": 1.14, "HISS": 1.08, "TASK": 1.36, "r²SCAN": 1.09}, "0": {"HSE06": -0.09, "HISS": -0.43, "TASK": -0.24, "r²SCAN": -0.12}, "−1": {"HSE06": -0.52, "HISS": -0.2, "TASK": -0.37, "r²SCAN": -0.37}, "−2": {"HSE06": 0.37, "HISS": 0.39, "TASK": 0.4, "r²SCAN": 0.34}}, "charge_states": [{"charge": "+3", "formation_energy_eV": {"HSE06": 2.25, "HISS": 2.32, "r²SCAN": 3.01}, "in_HSE06": {"net_spin_moment_mu_B": 0, "atoms": [{"atom": "As27", "bonds_angstrom": {"As44": 2.49, "As26": 2.494, "As41": 2.501}, "bond_angles_degrees": [104.8, 105.3, 105.4], "iao_charge": 0.11, "iao_charge_in_the_clean_stack": -0.26}, {"atom": "As41", "bonds_angstrom": {"As27": 2.501, "In50": 2.693, "In33": 2.721, "In51": 2.723}, "bond_angles_degrees": [105.4, 107.7, 107.9, 109.1, 109.8, 116.5], "iao_charge": -0.14, "iao_charge_in_the_clean_stack": -0.26}, {"atom": "As26", "bonds_angstrom": {"As27": 2.494, "In23": 2.689, "In37": 2.691, "In18": 2.717}, "bond_angles_degrees": [104.5, 106.6, 107.7, 109.1, 113.2, 115.0], "iao_charge": -0.13, "iao_charge_in_the_clean_stack": -0.26}, {"atom": "As44", "bonds_angstrom": {"As27": 2.49, "In55": 2.679, "In52": 2.693, "In39": 2.701}, "bond_angles_degrees": [105.6, 105.8, 106.5, 108.5, 111.1, 118.4], "iao_charge": -0.14, "iao_charge_in_the_clean_stack": -0.26}, {"atom": "In19", "bonds_angstrom": {"As30": 2.591, "As16": 2.592, "As9": 2.598}, "bond_angles_degrees": [115.0, 116.9, 126.5], "iao_charge": 0.4, "iao_charge_in_the_clean_stack": 0.26}, {"atom": "In20", "bonds_angstrom": {"As11": 2.529, "As12": 2.561, "As28": 2.566}, "bond_angles_degrees": [114.9, 116.6, 122.0], "iao_charge": 0.37, "iao_charge_in_the_clean_stack": 0.25}, {"atom": "In35", "bonds_angstrom": {"As48": 2.581, "As43": 2.582, "As32": 2.585}, "bond_angles_degrees": [116.9, 118.4, 120.0], "iao_charge": 0.39, "iao_charge_in_the_clean_stack": 0.27}], "distances_across_the_defect_angstrom": {"As27–As44": 2.49, "As27–As26": 2.49, "As27–As41": 2.5, "As41–As26": 3.96, "As26–As44": 3.96, "As41–As44": 3.97}, "new_bonds_angstrom": {"As26–As27": 2.49, "As27–As41": 2.5, "As27–As44": 2.49}, "broken_bonds_angstrom": {"In19–As27": 4.98, "In20–As27": 4.58, "As27–In35": 4.67}, "largest_move_of_a_host_atom_angstrom": {"within 5 Å": 2.5, "beyond": 0.63}, "localised_orbitals": [{"eV": 1.01, "spin": "both", "filling": 0.0, "share_on_the_near_atoms": 0.5, "largest_shares": {"In35": 0.11, "As27": 0.09, "In19": 0.08, "In20": 0.07}}], "included_correction_for_periodic_images_eV": 0.41, "near_atoms_angstrom": {"As27": [-0.03, 0.14, -0.06], "As41": [-1.34, -1.37, 1.43], "As26": [1.42, -1.37, -1.4], "As44": [1.51, 1.38, 1.45], "In33": [-2.94, -2.96, -0.09], "In23": [3.02, 0.1, -2.98], "In37": [3.04, -2.97, 0.04], "In51": [-2.94, 0.1, 3.08], "In52": [0.05, 2.99, 3.04], "In50": [0.09, -2.97, 3.06], "In18": [0.03, -2.95, -3.12], "In39": [3.13, 3.03, 0.04], "In55": [3.1, -0.03, 3.09], "In20": [0.4, 3.44, -3.22], "In35": [-3.36, 3.41, 0.25], "As48": [-4.55, 1.49, 1.5], "As43": [-1.42, 4.59, 1.48], "In19": [-3.52, -0.31, -3.6], "As58": [1.5, -1.41, 4.64], "As30": [-4.61, -1.51, -1.58], "As28": [1.67, 4.69, -1.37], "As12": [1.75, 1.76, -4.61], "As9": [-1.61, -1.63, -4.77], "As11": [-1.59, 4.45, -4.4], "As32": [-4.66, 4.66, -1.61], "As16": [-4.45, 1.76, -4.85]}}, "change of HSE06's formation energy in a cell of twice the area, eV": 0.04, "higher_forms_without_the_electronic_search": {"r²SCAN": [{"eV_higher": 0.17, "net_spin_moment_mu_B": 0, "new_bonds_angstrom": {"As26–As44": 2.51, "As27–As44": 2.49, "As41–As44": 2.5}, "broken_bonds_angstrom": {"In39–As44": 4.8, "As44–In52": 4.66, "As44–In55": 4.75}}, {"eV_higher": 0.22, "net_spin_moment_mu_B": 0, "new_bonds_angstrom": {"As26–As27": 2.5, "As26–As41": 2.49, "As26–As44": 2.51}, "broken_bonds_angstrom": {"In18–As26": 4.72, "In23–As26": 4.76, "As26–In37": 4.63}}]}}, {"charge": "+2", "formation_energy_eV": {"HSE06": 2.82, "HISS": 3.04, "r²SCAN": 3.3}, "in_HSE06": {"net_spin_moment_mu_B": 1, "atoms": [{"atom": "As27", "bonds_angstrom": {"As44": 2.496, "As26": 2.5, "As41": 2.506}, "bond_angles_degrees": [105.1, 105.7, 105.7], "iao_charge": 0.13, "iao_charge_in_the_clean_stack": -0.26}, {"atom": "As41", "bonds_angstrom": {"As27": 2.506, "In50": 2.687, "In33": 2.721, "In51": 2.727}, "bond_angles_degrees": [107.0, 107.5, 107.7, 109.0, 109.3, 116.0], "iao_charge": -0.14, "iao_charge_in_the_clean_stack": -0.26}, {"atom": "As26", "bonds_angstrom": {"As27": 2.5, "In23": 2.686, "In37": 2.695, "In18": 2.711}, "bond_angles_degrees": [105.6, 106.6, 107.6, 108.6, 112.8, 115.1], "iao_charge": -0.14, "iao_charge_in_the_clean_stack": -0.26}, {"atom": "As44", "bonds_angstrom": {"As27": 2.496, "In55": 2.673, "In52": 2.699, "In39": 2.702}, "bond_angles_degrees": [105.4, 106.4, 107.2, 108.1, 110.8, 118.0], "iao_charge": -0.15, "iao_charge_in_the_clean_stack": -0.26}, {"atom": "In35", "bonds_angstrom": {"As43": 2.674, "As32": 2.676, "As48": 2.679}, "bond_angles_degrees": [103.6, 105.3, 108.3], "iao_charge": 0.14, "iao_charge_in_the_clean_stack": 0.27}, {"atom": "In19", "bonds_angstrom": {"As30": 2.59, "As16": 2.596, "As9": 2.609}, "bond_angles_degrees": [114.2, 116.2, 127.2], "iao_charge": 0.39, "iao_charge_in_the_clean_stack": 0.26}, {"atom": "In20", "bonds_angstrom": {"As11": 2.537, "As28": 2.573, "As12": 2.581}, "bond_angles_degrees": [113.1, 113.2, 121.5], "iao_charge": 0.34, "iao_charge_in_the_clean_stack": 0.25}], "distances_across_the_defect_angstrom": {"As27–As44": 2.5, "As27–As26": 2.5, "As27–As41": 2.51, "As41–As26": 3.98, "As26–As44": 3.98, "As41–As44": 3.99}, "new_bonds_angstrom": {"As26–As27": 2.5, "As27–As41": 2.51, "As27–As44": 2.5}, "broken_bonds_angstrom": {"In19–As27": 4.95, "In20–As27": 4.47, "As27–In35": 4.09}, "largest_move_of_a_host_atom_angstrom": {"within 5 Å": 2.52, "beyond": 0.12}, "hirshfeld_spins": {"In35": 0.4, "As32": 0.08, "As43": 0.07}, "hyperfine_couplings_MHz": [{"atom": "In35", "isotope": "In-115", "isotropic": 2929.2, "principal_values": [2822.4, 2827.0, 3138.3]}, {"atom": "As27", "isotope": "As-75", "isotropic": 411.0, "principal_values": [407.5, 411.8, 413.7]}, {"atom": "As32", "isotope": "As-75", "isotropic": 95.5, "principal_values": [69.3, 72.3, 144.8]}, {"atom": "As43", "isotope": "As-75", "isotropic": 94.6, "principal_values": [72.9, 75.9, 135.1]}], "localised_orbitals": [{"eV": 0.0, "spin": "up", "filling": 1.0, "share_on_the_near_atoms": 0.59, "largest_shares": {"In35": 0.31, "As32": 0.08, "As43": 0.07, "As48": 0.06}}, {"eV": 1.35, "spin": "up", "filling": 0.0, "share_on_the_near_atoms": 0.44, "largest_shares": {"As27": 0.12, "As26": 0.05, "As44": 0.04, "As41": 0.04}}, {"eV": 1.41, "spin": "down", "filling": 0.0, "share_on_the_near_atoms": 0.45, "largest_shares": {"As27": 0.1, "In35": 0.06, "As26": 0.04, "As44": 0.04}}], "included_correction_for_periodic_images_eV": 0.17, "near_atoms_angstrom": {"As27": [-0.02, 0.14, -0.05], "As41": [-1.34, -1.38, 1.44], "As26": [1.43, -1.38, -1.4], "As44": [1.52, 1.39, 1.45], "In33": [-2.93, -2.98, -0.09], "In35": [-2.92, 3.02, -0.23], "In23": [3.02, 0.12, -2.97], "In51": [-2.97, 0.12, 3.03], "In52": [0.04, 3.03, 3.0], "In50": [0.09, -2.98, 3.06], "In37": [3.06, -2.98, 0.03], "In18": [0.02, -2.96, -3.09], "In39": [3.15, 3.02, 0.03], "In55": [3.11, -0.02, 3.08], "In20": [0.29, 3.38, -3.1], "As48": [-4.46, 1.57, 1.43], "As43": [-1.47, 4.53, 1.43], "In19": [-3.5, -0.27, -3.54], "As58": [1.51, -1.42, 4.63], "As30": [-4.61, -1.52, -1.57], "As28": [1.67, 4.68, -1.36], "As12": [1.71, 1.79, -4.55], "As9": [-1.61, -1.61, -4.74], "As11": [-1.59, 4.49, -4.4], "As32": [-4.61, 4.61, -1.56], "As16": [-4.45, 1.77, -4.85]}}, "change of HSE06's formation energy in a cell of twice the area, eV": -0.04, "higher_forms_without_the_electronic_search": {"HSE06": [{"eV_higher": 0.04, "net_spin_moment_mu_B": 1, "new_bonds_angstrom": {"As26–As27": 2.5, "As27–As41": 2.54, "As27–As44": 2.5}, "broken_bonds_angstrom": {"In19–As27": 4.96, "In20–As27": 3.85, "As27–In35": 4.58}}], "r²SCAN": [{"eV_higher": 0.04, "net_spin_moment_mu_B": 1, "new_bonds_angstrom": {"As26–As27": 2.51, "As27–As41": 2.55, "As27–As44": 2.5}, "broken_bonds_angstrom": {"In19–As27": 4.95, "In20–As27": 3.83, "As27–In35": 4.54}}]}}, {"charge": "+1", "formation_energy_eV": {"HSE06": 2.5, "HISS": 3.0, "r²SCAN": 2.75}, "in_HSE06": {"net_spin_moment_mu_B": 0, "atoms": [{"atom": "As27", "bonds_angstrom": {"As44": 2.48, "In20": 2.687, "In35": 2.71, "In19": 2.756}, "bond_angles_degrees": [101.6, 104.2, 107.2, 107.7, 113.4, 120.9], "iao_charge": -0.14, "iao_charge_in_the_clean_stack": -0.26}, {"atom": "As41", "bonds_angstrom": {"As44": 2.487, "In33": 2.683, "In50": 2.693, "In51": 2.717}, "bond_angles_degrees": [104.6, 106.8, 107.9, 110.7, 111.6, 114.7], "iao_charge": -0.15, "iao_charge_in_the_clean_stack": -0.26}, {"atom": "As26", "bonds_angstrom": {"As44": 2.503, "In18": 2.686, "In23": 2.71, "In37": 2.72}, "bond_angles_degrees": [103.3, 107.5, 108.1, 109.3, 109.5, 118.1], "iao_charge": -0.15, "iao_charge_in_the_clean_stack": -0.26}, {"atom": "As44", "bonds_angstrom": {"As27": 2.48, "As41": 2.487, "As26": 2.503}, "bond_angles_degrees": [103.0, 105.3, 106.3], "iao_charge": 0.12, "iao_charge_in_the_clean_stack": -0.26}, {"atom": "In39", "bonds_angstrom": {"As47": 2.684, "As31": 2.704, "As28": 2.75, "In55": 3.111}, "bond_angles_degrees": [96.3, 97.7, 102.3, 102.4, 105.8, 147.6], "iao_charge": 0.15, "iao_charge_in_the_clean_stack": 0.26}, {"atom": "In52", "bonds_angstrom": {"As60": 2.584, "As59": 2.598, "As43": 2.604}, "bond_angles_degrees": [114.4, 117.1, 119.0], "iao_charge": 0.34, "iao_charge_in_the_clean_stack": 0.26}, {"atom": "In55", "bonds_angstrom": {"As63": 2.693, "As45": 2.703, "As58": 2.789, "In39": 3.111}, "bond_angles_degrees": [96.0, 97.2, 100.5, 102.3, 105.4, 150.0], "iao_charge": 0.14, "iao_charge_in_the_clean_stack": 0.26}], "distances_across_the_defect_angstrom": {"As27–As44": 2.48, "As41–As44": 2.49, "As26–As44": 2.5, "As27–As26": 3.9, "As27–As41": 3.95, "As41–As26": 3.99}, "new_bonds_angstrom": {"As26–As44": 2.5, "As27–As44": 2.48, "In39–In55": 3.11, "As41–As44": 2.49}, "broken_bonds_angstrom": {"In39–As44": 4.12, "As44–In52": 4.63, "As44–In55": 4.05}, "largest_move_of_a_host_atom_angstrom": {"within 5 Å": 2.62, "beyond": 0.21}, "included_correction_for_periodic_images_eV": 0.06, "near_atoms_angstrom": {"As44": [0.0, 0.05, 0.02], "As26": [1.33, -1.43, -1.5], "As41": [-1.5, -1.45, 1.32], "As27": [-1.5, 1.26, -1.55], "In55": [3.03, 0.52, 2.66], "In20": [0.13, 2.98, -2.81], "In50": [0.08, -2.87, 2.99], "In39": [3.1, 2.72, 0.46], "In35": [-3.02, 2.94, -0.07], "In51": [-3.01, 0.09, 2.97], "In37": [3.02, -2.96, -0.02], "In23": [3.01, 0.1, -2.98], "In33": [-3.01, -3.09, -0.17], "In18": [0.0, -3.06, -3.16], "In19": [-3.18, -0.12, -3.25], "In52": [-0.14, 3.33, 3.28], "As58": [1.59, -1.16, 4.36], "As28": [1.68, 4.38, -1.2], "As45": [4.53, -1.4, 1.48], "As43": [-1.49, 4.55, 1.42], "As31": [4.59, 1.56, -1.47], "As59": [-1.51, 1.57, 4.62], "As63": [4.61, 1.57, 4.58], "As60": [1.68, 4.63, 4.57], "As47": [4.68, 4.59, 1.57]}}, "change of HSE06's formation energy in a cell of twice the area, eV": 0.15, "higher_forms_without_the_electronic_search": {"r²SCAN": [{"eV_higher": 0.25, "net_spin_moment_mu_B": 0, "new_bonds_angstrom": {"As26–As41": 2.5, "As27–As41": 2.51, "As41–As44": 2.51, "In50–In51": 3.19}, "broken_bonds_angstrom": {"In33–As41": 4.65, "As41–In50": 3.93, "As41–In51": 4.04}}, {"eV_higher": 0.36, "net_spin_moment_mu_B": 0, "new_bonds_angstrom": {"In20–In35": 3.04, "As26–As27": 2.5, "As27–As41": 2.51, "As27–As44": 2.51}, "broken_bonds_angstrom": {"In19–As27": 5.01, "In20–As27": 3.87, "As27–In35": 3.96}}, {"eV_higher": 0.48, "net_spin_moment_mu_B": 0, "new_bonds_angstrom": {"In23–In37": 3.12, "As26–As27": 2.5, "As26–As41": 2.49, "As26–As44": 2.53}, "broken_bonds_angstrom": {"In18–As26": 4.71, "In23–As26": 4.08, "As26–In37": 3.95}}, {"eV_higher": 1.12, "net_spin_moment_mu_B": 0, "new_bonds_angstrom": {"As26–As27": 2.52, "As27–As41": 2.54}, "broken_bonds_angstrom": {"In19–As27": 3.06, "In20–As27": 4.2, "As27–In35": 4.43}}, {"eV_higher": 1.56, "net_spin_moment_mu_B": 0}]}}, {"charge": "0", "formation_energy_eV": {"HSE06": 3.32, "HISS": 4.04, "r²SCAN": 3.3}, "in_HSE06": {"net_spin_moment_mu_B": 1, "atoms": [{"atom": "As27", "bonds_angstrom": {"As44": 2.481, "In20": 2.684, "In35": 2.724, "In19": 2.749}, "bond_angles_degrees": [101.3, 104.1, 106.8, 109.0, 113.3, 120.6], "iao_charge": -0.15, "iao_charge_in_the_clean_stack": -0.26}, {"atom": "As41", "bonds_angstrom": {"As44": 2.492, "In33": 2.684, "In50": 2.699, "In51": 2.732}, "bond_angles_degrees": [104.4, 107.3, 108.2, 109.7, 111.9, 114.8], "iao_charge": -0.15, "iao_charge_in_the_clean_stack": -0.26}, {"atom": "As26", "bonds_angstrom": {"As44": 2.509, "In18": 2.678, "In23": 2.708, "In37": 2.725}, "bond_angles_degrees": [103.7, 108.0, 108.4, 108.8, 109.1, 118.0], "iao_charge": -0.15, "iao_charge_in_the_clean_stack": -0.26}, {"atom": "As44", "bonds_angstrom": {"As27": 2.481, "As41": 2.492, "As26": 2.509}, "bond_angles_degrees": [103.4, 105.0, 106.4], "iao_charge": 0.13, "iao_charge_in_the_clean_stack": -0.26}, {"atom": "In39", "bonds_angstrom": {"As47": 2.678, "As31": 2.69, "As28": 2.726, "In55": 3.183}, "bond_angles_degrees": [99.6, 99.8, 100.4, 106.1, 108.7, 140.0], "iao_charge": 0.15, "iao_charge_in_the_clean_stack": 0.26}, {"atom": "In52", "bonds_angstrom": {"As60": 2.665, "As59": 2.668, "As43": 2.744}, "bond_angles_degrees": [101.5, 103.6, 107.6], "iao_charge": 0.16, "iao_charge_in_the_clean_stack": 0.26}, {"atom": "In55", "bonds_angstrom": {"As63": 2.719, "As58": 2.804, "As45": 2.821, "In39": 3.183}, "bond_angles_degrees": [92.5, 95.2, 95.2, 97.8, 102.0, 160.0], "iao_charge": 0.12, "iao_charge_in_the_clean_stack": 0.26}], "distances_across_the_defect_angstrom": {"As27–As44": 2.48, "As41–As44": 2.49, "As26–As44": 2.51, "As27–As26": 3.92, "As27–As41": 3.95, "As41–As26": 4.0}, "new_bonds_angstrom": {"As26–As44": 2.51, "As27–As44": 2.48, "In39–In55": 3.18, "As41–As44": 2.49}, "broken_bonds_angstrom": {"In39–As44": 4.18, "As44–In52": 4.11, "As44–In55": 3.9}, "largest_move_of_a_host_atom_angstrom": {"within 5 Å": 2.59, "beyond": 0.19}, "hirshfeld_spins": {"In52": 0.2, "In39": 0.16, "As31": 0.06, "In55": 0.06}, "hyperfine_couplings_MHz": [{"atom": "In39", "isotope": "In-115", "isotropic": 2156.7, "principal_values": [2110.6, 2121.1, 2238.3]}, {"atom": "In52", "isotope": "In-115", "isotropic": 1947.9, "principal_values": [1887.5, 1894.5, 2061.9]}, {"atom": "In55", "isotope": "In-115", "isotropic": -422.0, "principal_values": [-446.4, -435.3, -384.1]}, {"atom": "As59", "isotope": "As-75", "isotropic": 164.8, "principal_values": [147.7, 151.0, 195.6]}], "localised_orbitals": [{"eV": 0.49, "spin": "up", "filling": 1.0, "share_on_the_near_atoms": 0.44, "largest_shares": {"In52": 0.16, "In39": 0.14, "In55": 0.06, "As31": 0.06}}], "included_correction_for_periodic_images_eV": -0.01, "near_atoms_angstrom": {"As44": [0.02, 0.07, 0.03], "As41": [-1.48, -1.43, 1.34], "As26": [1.35, -1.42, -1.49], "As27": [-1.49, 1.28, -1.53], "In55": [2.8, 0.67, 2.7], "In20": [0.14, 2.99, -2.81], "In50": [0.08, -2.88, 3.0], "In52": [0.29, 2.85, 3.04], "In35": [-2.97, 2.99, -0.02], "In37": [3.03, -2.94, 0.02], "In39": [3.17, 2.78, 0.34], "In51": [-2.99, 0.12, 3.01], "In23": [3.02, 0.1, -2.98], "In33": [-3.0, -3.08, -0.14], "In18": [0.01, -3.06, -3.14], "In19": [-3.16, -0.1, -3.22], "As58": [1.56, -1.18, 4.4], "As45": [4.44, -1.3, 1.53], "As43": [-1.35, 4.43, 1.52], "As28": [1.68, 4.42, -1.25], "As59": [-1.47, 1.61, 4.61], "As31": [4.65, 1.55, -1.53], "As63": [4.57, 1.58, 4.56], "As60": [1.63, 4.59, 4.55], "As47": [4.69, 4.61, 1.57]}}, "change of HSE06's formation energy in a cell of twice the area, eV": 0.1, "higher_forms_without_the_electronic_search": {"r²SCAN": [{"eV_higher": 0.16, "net_spin_moment_mu_B": 1, "new_bonds_angstrom": {"As26–As41": 2.5, "As27–As41": 2.51, "As41–As44": 2.54, "In50–In51": 3.2}, "broken_bonds_angstrom": {"In33–As41": 3.97, "As41–In50": 3.84, "As41–In51": 4.05}}, {"eV_higher": 0.35, "net_spin_moment_mu_B": 1, "new_bonds_angstrom": {"In18–In37": 3.04, "As26–As27": 2.49, "As26–As41": 2.5, "As26–As44": 2.52}, "broken_bonds_angstrom": {"In1–O193": 3.2, "In18–As26": 4.0, "In23–As26": 4.21, "As26–In37": 3.95}}, {"eV_higher": 0.48, "net_spin_moment_mu_B": 1, "new_bonds_angstrom": {"In20–In35": 3.04, "As26–As27": 2.5, "As27–As41": 2.52, "As27–As44": 2.51}, "broken_bonds_angstrom": {"In19–As27": 4.41, "In20–As27": 3.86, "As27–In35": 3.88}}, {"eV_higher": 0.64, "net_spin_moment_mu_B": 1, "new_bonds_angstrom": {"As26–As27": 2.55}, "broken_bonds_angstrom": {"As27–In35": 4.35}}, {"eV_higher": 0.84, "net_spin_moment_mu_B": 1, "new_bonds_angstrom": {"As26–As44": 2.5, "As27–As44": 2.46, "In39–In55": 3.2, "As41–As44": 2.48}, "broken_bonds_angstrom": {"In39–As44": 5.54, "As44–In52": 5.46, "As44–In55": 5.27}}]}}, {"charge": "−1", "formation_energy_eV": {"HSE06": 4.06, "HISS": 4.65, "r²SCAN": 3.73}, "in_HSE06": {"net_spin_moment_mu_B": 0, "atoms": [{"atom": "As27", "bonds_angstrom": {"In20": 2.647, "In35": 2.671, "In19": 2.693}, "bond_angles_degrees": [105.4, 109.4, 115.3], "iao_charge": -0.13, "iao_charge_in_the_clean_stack": -0.26}, {"atom": "As41", "bonds_angstrom": {"In33": 2.639, "In50": 2.64, "In51": 2.646}, "bond_angles_degrees": [98.9, 99.2, 102.0], "iao_charge": -0.28, "iao_charge_in_the_clean_stack": -0.26}, {"atom": "As26", "bonds_angstrom": {"In18": 2.642, "In23": 2.646, "In37": 2.667}, "bond_angles_degrees": [108.1, 110.0, 111.0], "iao_charge": -0.13, "iao_charge_in_the_clean_stack": -0.26}, {"atom": "As44", "bonds_angstrom": {"In55": 2.618, "In39": 2.626, "In52": 2.639}, "bond_angles_degrees": [98.0, 98.7, 99.1], "iao_charge": -0.29, "iao_charge_in_the_clean_stack": -0.26}, {"atom": "In1", "bonds_angstrom": {"O105": 2.136, "O103": 2.204, "As14": 2.586, "As9": 2.698}, "bond_angles_degrees": [72.9, 91.9, 109.4, 110.9, 123.4, 138.8], "iao_charge": 0.73, "iao_charge_in_the_clean_stack": 0.76}, {"atom": "O193", "bonds_angstrom": {"Hf146": 2.009, "Hf115": 2.048}, "bond_angles_degrees": [108.6], "iao_charge": -0.8, "iao_charge_in_the_clean_stack": -0.81}], "distances_across_the_defect_angstrom": {"As41–As44": 3.65, "As27–As41": 3.86, "As26–As44": 3.89, "As41–As26": 4.0, "As27–As44": 4.05, "As27–As26": 4.21}, "broken_bonds_angstrom": {"In1–O193": 2.81}, "largest_move_of_a_host_atom_angstrom": {"within 5 Å": 0.48, "beyond": 0.33}, "hirshfeld_spins": {"As27": 0.57, "As26": -0.56}, "localised_orbitals": [{"eV": -0.48, "spin": "up", "filling": 1.0, "share_on_the_near_atoms": 0.38, "largest_shares": {"As27": 0.11, "As44": 0.1, "As47": 0.05, "As41": 0.04}}, {"eV": -0.41, "spin": "down", "filling": 1.0, "share_on_the_near_atoms": 0.52, "largest_shares": {"As44": 0.18, "As41": 0.16, "In39": 0.05, "In33": 0.04}}, {"eV": -0.4, "spin": "up", "filling": 1.0, "share_on_the_near_atoms": 0.44, "largest_shares": {"As41": 0.14, "As44": 0.13, "In39": 0.04, "In33": 0.04}}, {"eV": 0.61, "spin": "up", "filling": 0.0, "share_on_the_near_atoms": 0.68, "largest_shares": {"As26": 0.47}}, {"eV": 0.75, "spin": "down", "filling": 0.0, "share_on_the_near_atoms": 0.67, "largest_shares": {"As27": 0.47, "As11": 0.07}}], "included_correction_for_periodic_images_eV": 0.04, "near_atoms_angstrom": {"As41": [-1.27, -1.2, 1.26], "As44": [1.39, 1.29, 1.24], "As27": [-1.52, 1.41, -1.57], "As26": [1.58, -1.43, -1.53], "In50": [-0.06, -2.85, 2.92], "In33": [-2.88, -2.92, 0.06], "In20": [0.18, 3.01, -2.82], "In52": [0.18, 2.93, 2.91], "In51": [-2.91, -0.02, 2.97], "In55": [2.99, 0.14, 2.96], "In35": [-2.99, 3.01, -0.02], "In18": [0.09, -3.0, -3.05], "In37": [3.09, -2.98, 0.03], "In39": [3.1, 2.98, 0.18], "In23": [3.13, 0.13, -3.02], "In19": [-3.14, -0.02, -3.17], "As58": [1.5, -1.4, 4.55], "As9": [-1.53, -1.59, -4.62], "In1": [-2.72, -3.58, -6.0], "As14": [-4.59, -4.63, -4.56], "O103": [-1.78, -5.55, -6.34], "O105": [-2.04, -3.62, -8.03], "O193": [-4.54, -2.32, -7.74], "Hf146": [-2.95, -1.92, -8.9], "Hf115": [5.98, -1.84, -8.77]}}, "change of HSE06's formation energy in a cell of twice the area, eV": 0.13, "higher_forms_without_the_electronic_search": {"HSE06": [{"eV_higher": 0.02, "net_spin_moment_mu_B": 2, "broken_bonds_angstrom": {"In1–O193": 2.84}}], "r²SCAN": [{"eV_higher": 0.03, "net_spin_moment_mu_B": 2}, {"eV_higher": 0.12, "net_spin_moment_mu_B": 0, "new_bonds_angstrom": {"As26–As44": 2.53, "As27–As44": 2.49, "In39–In55": 3.02, "As41–As44": 2.51, "In52–In55": 3.02}, "broken_bonds_angstrom": {"In39–As44": 4.07, "As44–In52": 4.0, "As44–In55": 3.74}}, {"eV_higher": 0.19, "net_spin_moment_mu_B": 0, "new_bonds_angstrom": {"As26–As27": 2.63}, "broken_bonds_angstrom": {"As27–In35": 4.09}}, {"eV_higher": 0.97, "net_spin_moment_mu_B": 0, "new_bonds_angstrom": {"As26–As44": 2.51, "As27–As44": 2.46, "In39–In55": 3.0, "As41–As44": 2.48, "In52–In55": 3.02}, "broken_bonds_angstrom": {"In39–As44": 5.5, "As44–In52": 5.34, "As44–In55": 5.18}}]}}, {"charge": "−2", "formation_energy_eV": {"HSE06": 4.27, "HISS": 5.07, "r²SCAN": 3.8}, "in_HSE06": {"net_spin_moment_mu_B": 1, "atoms": [{"atom": "As27", "bonds_angstrom": {"In20": 2.645, "In35": 2.669, "In19": 2.693}, "bond_angles_degrees": [106.2, 110.0, 114.6], "iao_charge": -0.13, "iao_charge_in_the_clean_stack": -0.26}, {"atom": "As41", "bonds_angstrom": {"In51": 2.631, "In50": 2.633, "In33": 2.645}, "bond_angles_degrees": [98.9, 100.2, 102.8], "iao_charge": -0.27, "iao_charge_in_the_clean_stack": -0.26}, {"atom": "As26", "bonds_angstrom": {"In18": 2.61, "In23": 2.619, "In37": 2.64}, "bond_angles_degrees": [97.8, 99.7, 101.2], "iao_charge": -0.27, "iao_charge_in_the_clean_stack": -0.26}, {"atom": "As44", "bonds_angstrom": {"In55": 2.612, "In52": 2.619, "In39": 2.631}, "bond_angles_degrees": [98.4, 99.3, 100.0], "iao_charge": -0.28, "iao_charge_in_the_clean_stack": -0.26}, {"atom": "In1", "bonds_angstrom": {"O105": 2.15, "O103": 2.183, "As14": 2.592, "As9": 2.675}, "bond_angles_degrees": [73.2, 92.4, 110.4, 112.8, 126.2, 134.6], "iao_charge": 0.71, "iao_charge_in_the_clean_stack": 0.76}, {"atom": "O193", "bonds_angstrom": {"Hf146": 1.998, "Hf115": 2.025}, "bond_angles_degrees": [110.0], "iao_charge": -0.79, "iao_charge_in_the_clean_stack": -0.81}], "distances_across_the_defect_angstrom": {"As26–As44": 3.64, "As41–As44": 3.65, "As41–As26": 3.73, "As27–As41": 3.86, "As27–As26": 3.91, "As27–As44": 4.04}, "broken_bonds_angstrom": {"In1–O193": 2.97}, "largest_move_of_a_host_atom_angstrom": {"within 5 Å": 0.47, "beyond": 0.46}, "hirshfeld_spins": {"As27": 0.58}, "hyperfine_couplings_MHz": [{"atom": "As27", "isotope": "As-75", "isotropic": 202.6, "principal_values": [5.3, 5.7, 596.8]}, {"atom": "As11", "isotope": "As-75", "isotropic": 72.4, "principal_values": [44.3, 45.3, 127.5]}, {"atom": "As26", "isotope": "As-75", "isotropic": 77.9, "principal_values": [66.8, 67.9, 98.8]}, {"atom": "As41", "isotope": "As-75", "isotropic": 86.2, "principal_values": [81.7, 82.4, 94.6]}], "localised_orbitals": [{"eV": -0.21, "spin": "down", "filling": 1.0, "share_on_the_near_atoms": 0.54, "largest_shares": {"As44": 0.18, "As41": 0.16, "In39": 0.04, "In33": 0.04}}, {"eV": -0.2, "spin": "up", "filling": 1.0, "share_on_the_near_atoms": 0.49, "largest_shares": {"As41": 0.14, "As44": 0.12, "In39": 0.04, "As27": 0.03}}, {"eV": 0.06, "spin": "down", "filling": 1.0, "share_on_the_near_atoms": 0.46, "largest_shares": {"As26": 0.16, "As44": 0.07, "As41": 0.06, "As10": 0.04}}, {"eV": 0.09, "spin": "up", "filling": 1.0, "share_on_the_near_atoms": 0.41, "largest_shares": {"As26": 0.14, "As27": 0.05, "As44": 0.05, "As29": 0.04}}, {"eV": 0.99, "spin": "down", "filling": 0.0, "share_on_the_near_atoms": 0.67, "largest_shares": {"As27": 0.46}}], "included_correction_for_periodic_images_eV": 0.19, "near_atoms_angstrom": {"As41": [-1.28, -1.19, 1.28], "As26": [1.37, -1.21, -1.35], "As44": [1.38, 1.32, 1.26], "As27": [-1.51, 1.42, -1.56], "In50": [-0.04, -2.86, 2.9], "In33": [-2.85, -2.91, 0.03], "In20": [0.21, 2.98, -2.82], "In51": [-2.92, -0.02, 2.97], "In37": [3.01, -2.88, -0.12], "In52": [0.19, 2.96, 2.92], "In18": [0.26, -2.94, -2.97], "In55": [3.0, 0.14, 2.93], "In35": [-2.98, 3.02, -0.02], "In23": [3.07, -0.03, -2.95], "In39": [3.11, 2.97, 0.15], "In19": [-3.11, -0.03, -3.18], "As58": [1.51, -1.39, 4.54], "As9": [-1.46, -1.6, -4.58], "In1": [-2.6, -3.6, -5.94], "As14": [-4.54, -4.63, -4.57], "O103": [-1.72, -5.56, -6.34], "O105": [-2.04, -3.62, -8.02], "O193": [-4.56, -2.31, -7.77], "Hf146": [-2.95, -1.92, -8.9], "Hf115": [5.97, -1.84, -8.78]}}, "change of HSE06's formation energy in a cell of twice the area, eV": 0.08, "higher_forms_without_the_electronic_search": {"r²SCAN": [{"eV_higher": 1.13, "net_spin_moment_mu_B": 1, "new_bonds_angstrom": {"As26–As44": 2.58, "As27–As44": 2.48, "In39–In55": 3.0, "As41–As44": 2.49, "In52–In55": 3.03}, "broken_bonds_angstrom": {"In39–As44": 4.12, "As44–In52": 3.96, "As44–In55": 3.76}}, {"eV_higher": 1.88, "net_spin_moment_mu_B": 1, "new_bonds_angstrom": {"As26–As44": 2.62, "As27–As44": 2.47, "In39–In55": 2.99, "As41–As44": 2.52, "In52–In55": 3.03}, "broken_bonds_angstrom": {"In1–O193": 2.9, "In39–As44": 5.19, "As44–In52": 4.99, "As44–In55": 4.79}}]}}, {"charge": "−3", "formation_energy_eV": {"HSE06": 4.85, "HISS": 5.87, "r²SCAN": 4.21}, "in_HSE06": {"net_spin_moment_mu_B": 0, "atoms": [{"atom": "As27", "bonds_angstrom": {"In20": 2.62, "In35": 2.628, "In19": 2.647}, "bond_angles_degrees": [96.9, 100.8, 103.6], "iao_charge": -0.28, "iao_charge_in_the_clean_stack": -0.26}, {"atom": "As41", "bonds_angstrom": {"In50": 2.616, "In51": 2.628, "In33": 2.648}, "bond_angles_degrees": [99.6, 101.7, 102.2], "iao_charge": -0.25, "iao_charge_in_the_clean_stack": -0.26}, {"atom": "As26", "bonds_angstrom": {"In18": 2.61, "In23": 2.621, "In37": 2.621}, "bond_angles_degrees": [98.4, 100.8, 100.9], "iao_charge": -0.28, "iao_charge_in_the_clean_stack": -0.26}, {"atom": "As44", "bonds_angstrom": {"In55": 2.606, "In52": 2.618, "In39": 2.637}, "bond_angles_degrees": [99.3, 99.7, 100.4], "iao_charge": -0.27, "iao_charge_in_the_clean_stack": -0.26}, {"atom": "In1", "bonds_angstrom": {"O105": 2.167, "O103": 2.177, "As14": 2.597, "As9": 2.667}, "bond_angles_degrees": [72.7, 92.6, 110.2, 114.4, 128.1, 132.3], "iao_charge": 0.7, "iao_charge_in_the_clean_stack": 0.76}, {"atom": "O193", "bonds_angstrom": {"Hf146": 1.995, "Hf115": 2.017}, "bond_angles_degrees": [110.7], "iao_charge": -0.79, "iao_charge_in_the_clean_stack": -0.81}], "distances_across_the_defect_angstrom": {"As27–As41": 3.56, "As26–As44": 3.63, "As41–As44": 3.65, "As27–As26": 3.68, "As41–As26": 3.74, "As27–As44": 3.77}, "broken_bonds_angstrom": {"In1–O193": 3.03}, "largest_move_of_a_host_atom_angstrom": {"within 5 Å": 0.45, "beyond": 0.51}, "localised_orbitals": [{"eV": -0.05, "spin": "both", "filling": 1.0, "share_on_the_near_atoms": 0.45, "largest_shares": {"As44": 0.14, "As41": 0.09, "In39": 0.04, "As28": 0.04}}, {"eV": 0.2, "spin": "both", "filling": 1.0, "share_on_the_near_atoms": 0.52, "largest_shares": {"As26": 0.11, "As41": 0.11, "As27": 0.07, "As44": 0.06}}, {"eV": 0.42, "spin": "both", "filling": 1.0, "share_on_the_near_atoms": 0.54, "largest_shares": {"As27": 0.19, "As26": 0.12, "As32": 0.05, "As29": 0.04}}], "included_correction_for_periodic_images_eV": 0.43, "near_atoms_angstrom": {"As41": [-1.25, -1.22, 1.31], "As27": [-1.36, 1.18, -1.31], "As44": [1.39, 1.3, 1.27], "As26": [1.41, -1.25, -1.31], "In20": [0.03, 2.88, -2.74], "In33": [-2.85, -2.91, 0.03], "In50": [-0.05, -2.9, 2.91], "In52": [0.18, 2.96, 2.9], "In35": [-2.92, 2.94, -0.15], "In51": [-2.92, -0.02, 2.95], "In18": [0.26, -2.92, -2.95], "In55": [3.01, 0.12, 2.93], "In37": [3.04, -2.92, -0.13], "In23": [3.06, -0.02, -2.95], "In39": [3.09, 2.96, 0.12], "In19": [-3.03, 0.11, -3.07], "As58": [1.51, -1.42, 4.54], "As9": [-1.47, -1.57, -4.53], "In1": [-2.56, -3.58, -5.91], "As14": [-4.54, -4.61, -4.58], "O103": [-1.7, -5.54, -6.34], "O105": [-2.05, -3.61, -8.01], "O193": [-4.57, -2.31, -7.78], "Hf146": [-2.96, -1.92, -8.89], "Hf115": [5.96, -1.83, -8.77]}}, "change of HSE06's formation energy in a cell of twice the area, eV": -0.03}], "to_add_to_HSE06's_formation_energies_eV": {"with In from InAs that is in equilibrium with the element As": -0.72}, "charges_tried_and_not_held": {"r²SCAN": {"+4": "a hole lay in the stack's own filled states, wholly or in part"}}, "agreement_of_the_functionals": {"formation_energies_of_one_sign": "7 of 7"}, "run_times": ["r²SCAN relaxation in our DFT code (227 atoms): 196 s on 16 vCPUs (AMD EPYC).", "search of the defect's forms with the learned potential PET-MAD, 2 runs (226 atoms): 185 to 275 s each on 16 vCPUs (Intel Xeon).", "r²SCAN single point with a search for lower states in our DFT code (227 atoms): 218 s on 32 vCPUs (AMD EPYC).", "r²SCAN rough single points on the proposed forms in our DFT code, 8 runs (226 atoms): 205 to 431 s each on 16 vCPUs (AMD EPYC, AMD EPYC 9755, Intel Xeon).", "r²SCAN relaxation in our DFT code, 71 runs (226 to 227 atoms): 14 to 67 s each on one H100.", "relaxations with a learned potential, and not DFT, 12 runs (226 atoms): 2 to 13 s each on one shared H100.", "r²SCAN single point with a search for lower states in our DFT code, 8 runs (226 atoms): 20 to 41 s each on one H100.", "HSE06 relaxation in our DFT code (227 atoms): 31 s on one H200.", "HSE06 single point with a search for lower states in our DFT code (227 atoms): 84 s on one H200.", "HSE06 relaxation in our DFT code, 17 runs (226 to 453 atoms): 26 to 232 s each on one H100.", "HSE06 single point with a search for lower states in our DFT code, 14 runs (226 atoms): 76 to 116 s each on one H100.", "HISS single point with a search for lower states in our DFT code, 7 runs (226 atoms): 89 to 135 s each on one H100.", "HISS single point with a search for lower states in our DFT code (227 atoms): 124 s on one H200.", "TASK single point with a search for lower states in our DFT code, 7 runs (226 atoms): 21 to 36 s each on one H100.", "TASK single point with a search for lower states in our DFT code (227 atoms): 225 s on 32 vCPUs (AMD EPYC).", "HSE06 relaxation in our DFT code (454 atoms): 1,822 s on 60 vCPUs (AMD EPYC)."]}